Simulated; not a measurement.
{"formula": "SrCaCu", "space_group": "C2/m", "property": "plasma frequency and Fermi velocity", "method": {"name": "r²SCAN", "program": "The DFT code and BoltzTraP2 26.3.1", "known_error": "In our tests on 28 metals, its plasma frequencies missed the measured ones by 13% in the median and were mostly too high, most of all in the magnets Fe and FeSn, at 1.7 and 2.6 times the measured."}, "notes": ["BoltzTraP2 interpolated the bands from 2254 irreducible k-points. The sums over the Fermi surface are at 300 K, without spin–orbit coupling. The plasma frequency is Drude's, unscreened. All electrons are taken to have one mean free path λ, which isn't calculated. Correlations that make electrons heavier are left out."], "values": {"plasma_frequency_eV": 3.47, "rms_fermi_velocity_1e5_m_per_s": 4.63, "resistivity_times_mean_free_path_1e-16_ohm_m2": 20.4, "lowest_plasma_frequency_eV": 3.0, "highest_plasma_frequency_eV": 4.22, "resistivity_times_mean_free_path_along_best_axis_1e-16_ohm_m2": 14.8, "resistivity_times_mean_free_path_along_worst_axis_1e-16_ohm_m2": 25.6}, "structure": {"cell": {"a": 13.637, "b": 4.191, "c": 8.947, "beta": 128.26}, "sites": [["Sr", "4i", 0.0735, 0, 0.3604], ["Ca", "4i", 0.3112, 0, 0.9058], ["Cu", "4i", 0.3938, 0, 0.3387]], "relaxed_in": "r²SCAN", "starting_structure": "a calculated one from the Alexandria database"}, "ground_state": {"method": "r²SCAN", "program": "dft", "energy_above_hull_meV_per_atom": 56, "magnetic_order": "none"}, "notes_on_the_results": {"notes": ["The plasma frequency is 4.22 eV at 2° from the normal to the bc plane, 3.04 at 2° from c and 3.00 along b, with a root mean square of 3.47. On their own k-mesh, these sums have 0.72 states per eV and atom at the Fermi level.", "The resistivity times λ is 14.8 × 10⁻¹⁶ Ω m² at 4° from the normal to the bc plane, 24.6 at 4° from c and 25.6 along b, with a harmonic mean of 20.4.", "The remaining notes are on the crystal's structure and ground state.", "Another structure of this formula, one from Alexandria in space group Cmcm, lies 39 meV per atom below the crystal."]}, "run_times": {"this_property": ["r²SCAN single point with band energies, 8 runs (6 atoms, 240 k-points): from 10 s (bands at 119 k-points) to 31 s (bands at 1,127 k-points) on 16 vCPUs, summing to 2.7 min.", "BoltzTraP2, band interpolation and Boltzmann transport, 4 runs (6 atoms, 5 bands): from 6 s (119 irreducible k-points) to 29 s (2,254 irreducible k-points) on 4 vCPUs (AMD EPYC), summing to 49 s.", "Together these used 46 vCPU-minutes."]}}